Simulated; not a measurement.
{"formula": "ZrPt", "space_group": "Cmcm", "property": "relaxed structure and ground state", "method": {"name": "vdW-DF-cx", "program": "VASP 6.6.1", "in_general": "The crystal is relaxed with density functional theory in VASP, a plane-wave PAW code, using vdW-DF-cx, a nonlocal van der Waals functional, with spin. DFT starts from a learned potential's guess (PET-MAD or PET-OMat) where that lies near the starting structure, and from the starting structure too where the guess goes far. A few collinear magnetic orders are tried wherever a moment survives, and the relaxation keeps the starting symmetry unless such an order lowers it. All this is at 0 K, for perfectly ordered crystals, without zero-point energy, spin–orbit coupling or a Hubbard U. VASP gives the energies, forces and stresses, and our own optimiser moves the atoms and the cell, with the stress corrected for the finite cutoff."}, "structure": {"cell": {"a": 3.404, "b": 10.316, "c": 4.278}, "sites": [["Zr", "4c", 0, 0.1415, 0.25], ["Pt", "4c", 0, 0.4082, 0.25]], "relaxed_in": "vdW-DF-cx", "starting_structure": "a calculated one from the Materials Project", "before_relaxation": {"space_group": "Cmcm", "cell": {"a": 3.433, "b": 10.407, "c": 4.282}, "sites": [["Zr", "4c", 0, 0.1413, 0.25], ["Pt", "4c", 0, 0.4077, 0.25]]}}, "values": {"volume_Å3_per_atom": 18.78, "density_g_per_cm3": 12.66, "formation_energy_eV_per_atom": -1.11, "band_gap_eV": 0.0, "magnetic_order": "none"}, "notes_on_the_results": {"notes": ["Relaxed ZrPt: space group Cmcm, 4 atoms in the primitive cell, 18.78 Å³ per atom, 12.66 g/cm³", "Neighbours: Zr has 7 Pt (1 at 2.75, 4 at 2.78 and 2 at 2.95 Å) and 8 Zr (2 at 3.40, 4 at 3.53 and 2 at 3.62 Å). Pt has 7 Zr (1 at 2.75, 4 at 2.78 and 2 at 2.95 Å) and 2 Pt at 2.86 Å.", "Formation energy: −1.110 eV per atom, from hcp Zr (space group P6_3/mmc) and fcc Pt (space group Fm-3m).", "Magnetism: no moments. No lower state came from starting with parallel spins.", "Band gap (vdW-DF-cx): none, so it is a metal. The density of states at the Fermi level, averaged over about 0.1 eV, is 0.39 per eV per atom."]}, "run_times": {"this_calculation": ["VASP, vdW-DF-cx single point, 3 runs (4 atoms, light settings): from 32 s (320 k-points) to 58 s (320 k-points, spin-polarised) on 16 vCPUs, summing to 2.1 min.", "The learned potential PET-OMat, finite-difference Hessian to precondition DFT's relaxation, 2 runs (4 atoms): 9 s each on 4 vCPUs (AMD EPYC).", "VASP, vdW-DF-cx relaxation, 2 runs (4 atoms): 1.7 min (240 k-points, 4 steps) and 6.3 min (1,536 k-points, 3 steps) on 16 vCPUs.", "VASP, vdW-DF-cx single point with band energies (4 atoms, 576 k-points, bands at 256 k-points): 1.7 min on 16 vCPUs (AMD EPYC).", "Together these used 3.2 vCPU-hours."]}}